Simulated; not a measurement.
{"formula": "PtS", "space_group": "P4_2/mmc", "property": "large polarons", "method": {"name": "r²SCAN, by Fröhlich's model and Feynman's solution of it, from the band masses, the Born charges and the vibrations at Γ", "program": "dft", "known_error": "In our tests on six simple semiconductors and halides, the electrons' coupling lay within 20% of the value that follows from measurements in five (listed by Devreese, arXiv:cond-mat/0004497) and was half of it in CuCl (whose measured phonon we took from memory), and holes, edges of d or f bands and compounds of Pb, Bi or Po weren't tested."}, "notes": ["Spin–orbit coupling is left out. Where an edge is made of the levels of Pt, other than s levels, it can change that carrier's mass severalfold, and the other values change with the mass.", "Masses are in electron masses, at the polar phonons' energy from each band edge, and α is the Fröhlich coupling. The model leaves out short-range forces, which can trap a carrier whatever its α.", "Here k is in the reciprocal vectors of the cell that is given."], "caution": "Some of these results are doubtful; see the notes after them.", "values": {"electron_frohlich_coupling": 0.179, "electron_polaron_binding_meV": 2.8, "electron_polaron_mass_m_e": 1.1, "hole_frohlich_coupling": 0.169, "hole_polaron_binding_meV": 2.7, "hole_polaron_mass_m_e": 0.85, "mean_longitudinal_polar_phonon_meV": 16}, "structure": {"cell": {"a": 3.495, "c": 6.112}, "sites": [["Pt", "2c", 0, 0.5, 0], ["S", "2e", 0, 0, 0.25]], "relaxed_in": "r²SCAN", "starting_structure": "a measured one from the Crystallography Open Database"}, "ground_state": {"method": "r²SCAN", "program": "dft", "energy_above_hull_meV_per_atom": 0, "magnetic_order": "none"}, "notes_on_the_results": {"notes": ["ε∞ is 12.83 and ε₀ is 13.7, and 1/ε∞ − 1/ε₀, as a mean over directions, is 0.00547. The longitudinal polar modes that screen most lie at about 14 meV.", "Electrons, at M: the conductivity mass is 1.1, and α uses ⟨√m⟩² = 1.1. Summed over the polar modes, α is 0.18, and with a mean phonon of 16 meV the length √(ħ/2mω) is 14.8 Å. The polaron is bound by 2.8 meV, and its mass is 1.1. Another valley at a point near k = (0.25, 0, 0.5), 0.10 eV further from the gap, is left out.", "Holes, at M: the conductivity mass is 0.82, and α uses ⟨√m⟩² = 1.2, over 2 bands. Summed over the polar modes, α is 0.17, and with a mean phonon of 16 meV the length √(ħ/2mω) is 14.0 Å. The polaron is bound by 2.7 meV, and its mass is 0.85. By direction and band, the masses run from about 0.16 to 11 or more, so one mass stands for them only roughly.", "Each band within 0.12 eV of an edge is calculated out to 0.4 Å⁻¹ from it, and interpolated smoothly between the calculated directions. The conductivity mass is from the carriers' mean squared speed in those bands, by Boltzmann's weights. Their kT is set to two fifths of the phonons' energy, so that a parabolic band's current would be carried at that energy.", "For the coupling and the range of masses, a band is taken as a parabola in each direction, which understates α and the polaron's mass where it flattens further out. Where it doesn't reach the phonons' energy, the parabola is fitted where it comes nearest to that, and is rough. In the coupling, a split-off band counts by its Boltzmann factor at 300 K, or is left out if it's over 0.04 eV away and flat in some direction. A polaron's mass is the conductivity mass times the factor that Feynman's whole solution gives for the ellipsoid that best fits its band.", "With so narrow a calculated gap, ε∞ and a light band's mass can be far off, and the polarons' values with them.", "The remaining notes are on the crystal's structure and ground state.", "Learned potentials relaxed some other structures of this formula and put them higher, and DFT didn't calculate them, so one may still be lower.", "At its size, the gap in r²SCAN is typically 20 to 40% too narrow, by our tests, and can be under half the real one."]}, "run_times": {"this_property": ["r²SCAN DFPT Γ-point phonons, permittivity and Born charges with their ground state (4 atoms, 486 k-points, 800-point k-mesh for the field's response in a reduced basis): 63 s on 16 vCPUs (AMD EPYC).", "r²SCAN single point with band energies, 5 runs (4 atoms, 294 k-points): from 3 s (bands at 49 k-points) to 18 s (bands at 169 k-points) on 4 vCPUs (Intel Xeon), summing to 37 s.", "Together these used 19 vCPU-minutes."]}}